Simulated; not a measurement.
{"material": "amorphous Si₅₇B₄₃ at 2.336 g/cm³", "family": "covalent amorphous films", "design": {"base": "Si", "second": "B", "second_percent": 43, "third": null, "third_percent": 0, "fourth": null, "fourth_percent": 0, "packing": 99}, "nominal_atomic_percent": {"B": 43.0, "Si": 57.0}, "method": "One cell of this glass, which learned potentials quenched from the melt and DFT then relaxed. One cell's values scatter about the glass's. Springs hindered gas molecules from forming while it was hot, and where there is Si they also hinder any O from bonding to C or H. The density is an input. So fast a quench leaves far more dangling bonds than a real film has, and the composition may really crystallise or unmix. VASP then calculated the cells in r²SCAN+rVV10 at one k-point, without spin. A cell counts as relaxed if no force is over 0.15 eV/Å. A learned potential proposes how the ions follow a strain or a field, and directions in which it slides are pinned. That can leave one cell's modulus a fifth too high. The moduli are Voigt's averages, an upper bound. Neighbours are counted within 0.4 Å of the sum of their covalent radii but not across four-membered rings, and their means are over the atoms other than hydrogen. The mean bond length averages each kind of bond's median, and leaves out bonds to hydrogen. The formation energy is from the elements' crystals and molecules, whose runs had their own cutoff and k-meshes, with no correction. The electrons' responses are plain r²SCAN's. The spectrum is of independent electrons on a finer mesh, with the empty bands raised by HSE06's shift. The index is at 633 nm, from ε∞ in a finite field, with that spectrum's dispersion. A defect's absorption can pull a cell's index below √ε∞.", "check_against_measurements": {"summary": "Against measurements on deposited films, at their measured densities, this method's mean error, and its root-mean-square error in a change, were: Young's modulus 15% high and 31% (9 cases, and 4 with no value); index 31% high and 76% (10 cases, and 7 with no value); dielectric constant κ 4% low and 23% (13 cases, and 1 with no value). Over amorphous materials of all sorts, they were 1% high and 2% for 50 bond lengths, and 1% high and 13% for 53 coordination numbers. The index did no better than predicting no change. No formation energy or thermal conductivity was compared.", "properties": {"Young's modulus": {"bar": "missed, with an error in a change of 31%, against a bar of 22% and 143% for predicting no change", "least_change_taken_as_resolved": "37%"}, "dielectric constant κ": {"bar": "missed, with an error in a change of 23%, against a bar of 15% and 40% for predicting no change", "least_change_taken_as_resolved": "27%"}, "mean bond length": {"bar": "missed, with an error in a change of 2.7% among films, against a bar of 2% and 22% for predicting no change", "least_change_taken_as_resolved": "4%"}, "mean coordination number": {"bar": "missed, with an error in a change of 13% (15% among films), against a bar of 10% and 69% for predicting no change", "least_change_taken_as_resolved": "17%"}}, "failed": {"refractive index": "an error in a change of 76%, against a bar of 3.5% and 18% for predicting no change"}}, "atoms_in_the_cell": {"B": 42, "Si": 56}, "density_g_per_cm3": 2.336, "youngs_modulus_gpa": 146.256, "mean_coordination": 4.735, "mean_bond_length_angstrom": 2.07, "formation_energy_ev_per_atom": 0.287, "pressure_gpa": -0.925, "bulk_modulus_gpa": 95.988, "shear_modulus_gpa": 58.688, "hse06_gap_between_levels_at_gamma_ev": 0.327, "failures": ["It gave no response to a field. Its gap in r²SCAN is under 0.25 eV, which is too narrow for a finite field."], "structure_from_the_learned_potential": {"cubic_cell_side_angstrom": 11.294, "positions_angstrom": {"B": [[0.844, 0.572, 5.363], [9.993, 11.001, 3.547], [6.941, 9.185, 6.254], [2.801, 2.212, 9.978], [3.26, 9.945, 8.301], [8.81, 0.587, 4.571], [3.201, 0.32, 7.69], [11.262, 4.19, 1.158], [0.099, 2.059, 4.771], [0.359, 0.572, 3.692], [10.79, 4.566, 2.805], [2.162, 1.312, 8.722], [6.118, 9.203, 0.767], [1.667, 7.02, 8.699], [3.593, 10.789, 10.99], [9.375, 0.574, 6.214], [3.711, 1.179, 10.886], [11.277, 10.417, 4.611], [6.079, 10.721, 7.037], [3.254, 6.513, 7.962], [0.788, 7.986, 7.442], [1.825, 10.904, 8.686], [4.95, 0.133, 10.042], [2.076, 0.368, 10.36], [2.251, 5.317, 8.743], [4.757, 10.973, 8.278], [9.586, 10.415, 5.177], [6.84, 9.372, 4.486], [8.409, 9.165, 5.312], [2.531, 9.912, 9.94], [5.674, 10.055, 5.491], [9.617, 2.065, 5.282], [1.112, 5.04, 5.981], [4.28, 9.843, 9.69], [10.894, 10.936, 6.29], [2.678, 4.978, 7.06], [1.169, 4.348, 7.692], [1.184, 6.946, 0.613], [4.172, 1.383, 8.949], [0.602, 5.538, 8.993], [10.942, 1.457, 6.367], [9.88, 3.275, 2.023]], "Si": [[0.56, 2.344, 7.969], [1.923, 8.042, 10.381], [6.672, 10.88, 10.887], [0.209, 9.927, 7.908], [3.164, 7.362, 1.204], [11.142, 5.572, 10.914], [8.057, 3.406, 5.391], [10.455, 9.675, 0.441], [5.284, 3.019, 8.536], [9.004, 3.914, 8.75], [8.642, 7.541, 8.789], [7.517, 0.832, 1.316], [7.119, 8.744, 2.494], [6.65, 7.594, 7.536], [4.129, 2.698, 4.732], [6.375, 2.685, 3.874], [3.574, 1.706, 1.654], [10.884, 2.345, 0.479], [7.349, 2.811, 7.541], [2.867, 0.625, 5.697], [7.527, 5.606, 4.637], [0.802, 8.719, 3.834], [1.08, 7.085, 5.555], [4.449, 10.138, 1.411], [10.229, 7.196, 7.06], [1.982, 4.981, 1.103], [5.267, 4.698, 10.199], [6.764, 0.241, 4.477], [9.806, 9.477, 9.499], [11.225, 7.907, 1.808], [1.863, 0.191, 2.398], [5.016, 6.694, 8.987], [0.649, 0.23, 0.45], [4.377, 4.019, 6.646], [2.945, 9.245, 2.969], [7.094, 4.995, 0.468], [10.6, 4.981, 7.4], [5.527, 0.711, 2.509], [10.098, 2.053, 9.626], [4.888, 8.227, 10.766], [3.739, 9.804, 5.134], [8.824, 5.715, 10.285], [10.046, 1.766, 3.298], [8.581, 0.134, 9.522], [5.749, 5.896, 6.088], [7.766, 0.493, 7.419], [7.878, 3.113, 1.705], [7.545, 6.384, 2.389], [8.9, 10.309, 2.032], [2.924, 4.227, 10.36], [2.764, 3.577, 2.963], [9.145, 7.316, 4.975], [9.857, 6.363, 2.897], [3.452, 6.471, 5.826], [0.78, 3.901, 4.286], [2.729, 8.438, 7.056]]}}, "structure_relaxed_by_dft": {"cubic_cell_side_angstrom": 11.294, "positions_angstrom": {"B": [[0.792, 0.544, 5.387], [9.994, 10.953, 3.553], [6.918, 9.152, 6.239], [2.805, 2.22, 9.962], [3.264, 9.945, 8.362], [8.786, 0.54, 4.554], [3.183, 0.296, 7.723], [0.054, 4.155, 1.108], [0.051, 2.038, 4.769], [0.348, 0.533, 3.696], [10.887, 4.601, 2.765], [2.128, 1.316, 8.73], [6.147, 9.264, 0.777], [1.641, 7.068, 8.675], [3.628, 10.845, 11.032], [9.332, 0.552, 6.217], [3.684, 1.236, 10.95], [11.27, 10.384, 4.631], [6.059, 10.717, 7.071], [3.251, 6.569, 7.966], [0.786, 8.018, 7.39], [1.833, 10.893, 8.733], [4.957, 0.181, 10.056], [2.092, 0.381, 10.379], [2.221, 5.369, 8.737], [4.757, 11.011, 8.306], [9.57, 10.363, 5.192], [6.766, 9.32, 4.486], [8.445, 9.057, 5.318], [2.551, 9.932, 10.018], [5.631, 10.007, 5.532], [9.556, 2.028, 5.248], [1.003, 5.004, 5.974], [4.304, 9.871, 9.747], [10.854, 10.929, 6.312], [2.623, 5.036, 7.024], [1.165, 4.335, 7.696], [1.211, 6.918, 0.606], [4.179, 1.369, 8.905], [0.547, 5.548, 8.931], [10.884, 1.455, 6.366], [10.024, 3.263, 1.997]], "Si": [[0.555, 2.342, 7.961], [1.864, 8.066, 10.383], [6.688, 10.948, 10.896], [0.23, 9.943, 7.906], [3.203, 7.354, 1.212], [11.17, 5.565, 10.859], [7.976, 3.372, 5.302], [10.462, 9.668, 0.443], [5.239, 3.027, 8.503], [8.983, 3.965, 8.642], [8.648, 7.601, 8.782], [7.607, 0.906, 1.287], [7.119, 8.715, 2.522], [6.65, 7.593, 7.564], [3.867, 2.599, 4.962], [6.036, 2.321, 4.397], [3.529, 1.755, 1.689], [10.949, 2.305, 0.423], [7.302, 2.821, 7.505], [2.768, 0.562, 5.764], [7.507, 5.576, 4.598], [0.825, 8.692, 3.853], [1.179, 7.023, 5.53], [4.526, 10.271, 1.47], [10.243, 7.238, 7.102], [1.989, 4.98, 1.144], [5.271, 4.698, 10.169], [6.767, 0.144, 4.5], [9.835, 9.51, 9.496], [11.288, 7.926, 1.807], [1.868, 0.176, 2.412], [4.998, 6.721, 9.024], [0.661, 0.204, 0.465], [4.312, 4.068, 6.669], [2.975, 9.287, 2.943], [7.15, 5.009, 0.362], [10.61, 4.991, 7.294], [5.637, 1.008, 2.467], [10.045, 2.105, 9.603], [4.943, 8.258, 10.796], [3.703, 9.756, 5.153], [8.86, 5.762, 10.215], [10.036, 1.731, 3.275], [8.599, 0.156, 9.555], [5.75, 5.898, 6.058], [7.756, 0.491, 7.45], [8.336, 3.074, 1.041], [7.605, 6.343, 2.353], [8.893, 10.29, 2.006], [2.916, 4.252, 10.341], [2.782, 3.596, 3.073], [9.164, 7.223, 4.952], [9.911, 6.362, 2.827], [3.504, 6.589, 5.846], [0.77, 3.87, 4.292], [2.729, 8.475, 7.125]]}}, "run_times": ["melt and quenches on learned NEPs in LAMMPS, and an anneal on PET-MAD-S 1.6, 6 runs (98 to 102 atoms): 2,373 to 3,679 s each on 4 vCPUs (Intel Xeon).", "r²SCAN+rVV10 relaxation in VASP, 6 runs (98 to 102 atoms): 322 to 1,120 s each on 16 vCPUs (AMD EPYC, Intel Xeon).", "a step, with no result, 4 runs: 46 to 5,158 s each on 16 vCPUs (AMD EPYC, Intel Xeon).", "r²SCAN+rVV10 elastic constants in VASP, 6 runs (98 to 102 atoms): 464 to 851 s each on 16 vCPUs (AMD EPYC, Intel Xeon).", "HSE06 levels in VASP, 4 runs (98 to 102 atoms): 72 to 118 s each on 16 vCPUs (AMD EPYC).", "r²SCAN optical spectrum in VASP, 4 runs (98 to 102 atoms): 260 to 449 s each on 16 vCPUs (AMD EPYC)."]}